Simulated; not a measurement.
{"formula": "MgFe3(PO4)3", "space_group": "P1", "property": "band gap and magnetic moments under pressure", "method": {"name": "r²SCAN+U (U = 2.5 eV on Fe), from cells of slightly less and more volume with the shape and atoms relaxed, at 0 K", "program": "dft", "known_error": "In our tests of r²SCAN on nine mostly stiff crystals without moments, the gap's dE/d ln V was on average 1.0 eV from the measured one and its dE/dP 7 meV per GPa, though a soft crystal's error per GPa can be many times that, and those tests say nothing of a magnet's slopes."}, "notes": ["The remaining notes are on the crystal's structure and ground state.", "In our tests on oxides, the gap in r²SCAN with a U missed measured ones by 0.5 eV on average, and was about as often too wide as too narrow.", "r²SCAN+U can choose the wrong magnetic order, or give one to a crystal that really has none."], "caution": "Some of these results are doubtful; see the notes after them.", "values": {"gap_slope_with_pressure_meV_per_GPa": null, "gap_slope_with_log_volume_eV": null, "least_direct_gap_slope_with_log_volume_eV": null, "log_moment_slope_with_log_volume": null, "hydrostatic_bulk_modulus_GPa": null}, "structure": {"cell": {"a": 5.348, "b": 5.312, "c": 10.652, "alpha": 88.58, "beta": 86.56, "gamma": 59.49}, "sites": [["Mg", "1a", -0.028, -0.0059, 0.0699], ["Fe", "1a", -0.0058, 0.5391, 0.3363], ["Fe", "1a", 0.5027, -0.0348, 0.6663], ["Fe", "1a", 0.5063, 0.5059, -0.0793], ["P", "1a", 0.4729, 0.0077, 0.1519], ["P", "1a", 0.4637, 0.5193, 0.5031], ["P", "1a", 1.0212, 0.4855, 0.8663], ["O", "1a", 0.0634, 0.7188, 0.9301], ["O", "1a", 0.3179, 0.2852, 0.8009], ["O", "1a", 0.2123, 0.1818, 0.2456], ["O", "1a", 0.2603, 0.6302, 0.3906], ["O", "1a", 0.3994, 0.8049, 0.085], ["O", "1a", 0.3275, 0.738, 0.6108], ["O", "1a", 0.5293, 0.2124, 0.5349], ["O", "1a", 0.5331, 0.2051, 0.0648], ["O", "1a", 0.7537, 0.6272, 0.7859], ["O", "1a", 0.7748, 0.8312, 0.2137], ["O", "1a", 0.7505, 0.5095, 0.4561], ["O", "1a", 0.9362, 0.3226, 0.9661]], "relaxed_in": "r²SCAN+U (U = 2.5 eV on Fe)", "starting_structure": "a calculated one from the Materials Project"}, "ground_state": {"method": "r²SCAN+U", "program": "dft", "energy_above_hull_meV_per_atom": 89, "band_gap_eV": 0.92, "magnetic_order": "antiferromagnetic"}, "notes_on_the_results": {"notes": ["Under pressure the structure rearranges, with atoms moving by up to 0.15 Å, so the numbers that follow may be far off, and don't count as results. With 2% less and more volume (steps of 0.02 in ln V), and the shape and atoms relaxed, in the same magnetic order, the pressure changes by +0.16 and −0.34 GPa, which is a bulk modulus of 12.5 GPa. Each 1% of volume changes a by 0.16%, b by 0.12% and c by 0.60%, and the angles too. The r²SCAN+U gap changes by −19 meV when squeezed and by +5 meV when stretched. Those make no single slope. The squeezed side alone gives a dE/d ln V of 0.94 eV and the stretched side 0.24, and neither counts as a result. The least direct gap changes by −10 meV when squeezed and by −13 meV when stretched. Those make no single slope. The squeezed side alone gives a dE/d ln V of 0.51 eV and the stretched side −0.66, and neither counts as a result. The integral of the spin density's size, which is 0.67 μB per atom, changes by −0.15% when squeezed and by +0.11% when stretched, so d ln m/d ln V is 0.07.", "The remaining notes are on the crystal's structure and ground state.", "The crystal's relaxation moved far from the starting structure."]}, "run_times": {"this_property": ["r²SCAN+U relaxation in a fixed cell, 11 runs (38 atoms, 84 k-points, spin-polarised): from 8.8 min (10 steps) to 24 min (8 steps) on 16 vCPUs, summing to 2.4 h.", "r²SCAN+U single point with band energies, 3 runs (38 atoms, 84 k-points, bands at 48 k-points, spin-polarised): 76 s to 3.0 min each on 16 vCPUs, summing to 7.1 min.", "Together these used 40 vCPU-hours."]}}